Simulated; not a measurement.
{"formula": "MnRhAu2", "space_group": "I-4m2", "property": "electric field gradients and quadrupole couplings", "method": {"name": "r²SCAN", "program": "dft", "known_error": "These runs use the DFT code's usual PAW data, as the ground state did."}, "notes": ["The gradients are for atoms at rest. Vzz is the tensor's principal value of largest size. A coupling is the size of eQVzz/h, for the isotope's tabulated quadrupole moment Q (Stone, IAEA, INDC(NDS)-0833, 2021). A site's number counts its element's sites in the structure's order.", "Spin–orbit coupling is left out, which can move the gradients at and beside Au. In our tests it moved some heavy elements' by next to nothing, and Bi's in Bi₂Se₃ by over half.", "The gradients are those of the magnetic state, whose order, uneven filling of the orbitals or slight distortion can give a site a gradient or an asymmetry that the structure's symmetry forbids. Where it makes a site's atoms differ, the largest is given. An NQR line leaves out the hyperfine field of that order, which would split it.", "The remaining notes are on the crystal's structure and ground state.", "r²SCAN can give a metal moments that are too large, or that the real one lacks, and can choose the wrong order."], "caution": "Some of these results are doubtful; see the notes after them.", "values": {"sites": {"Mn": {"Vzz_1e21_V_per_m2": -1.22, "asymmetry": 0.0, "isotope": "55Mn", "quadrupole_coupling_size_MHz": 9.74, "highest_NQR_line_MHz": 2.92}, "Rh": {"Vzz_1e21_V_per_m2": null}, "Au1": {"Vzz_1e21_V_per_m2": -11.6, "asymmetry": 0.0, "Vzz_axis": "along c", "isotope": "197Au", "quadrupole_coupling_size_MHz": 153, "highest_NQR_line_MHz": 76.6}, "Au2": {"Vzz_1e21_V_per_m2": 10.3, "asymmetry": 0.0, "Vzz_axis": "along c", "isotope": "197Au", "quadrupole_coupling_size_MHz": 137, "highest_NQR_line_MHz": 68.4}}}, "structure": {"cell": {"a": 3.993, "c": 7.928}, "sites": [["Mn", "2a", 0, 0, 0], ["Rh", "2c", 0, 0.5, 0.25], ["Au", "2b", 0, 0, 0.5], ["Au", "2d", 0, 0.5, 0.75]], "relaxed_in": "r²SCAN", "starting_structure": "a calculated one from the Alexandria database"}, "ground_state": {"method": "r²SCAN", "program": "dft", "energy_above_hull_meV_per_atom": 43, "magnetic_order": "antiferromagnetic"}, "notes_on_the_results": {"notes": ["In 10²¹ V/m², Vzz comes out as −0.03 (asymmetry 0.00) at Rh. That isn't given as a value, since it changes much with the k-points.", "By Löwdin's projections in the DFT code, Au1's d orbitals hold 9.71 electrons, and dxy + dx²−y² − (dxz + dyz)/2 − dz² is 0.00, with z along the axis of Vzz; Au2's d orbitals hold 9.68 electrons, and dxy + dx²−y² − (dxz + dyz)/2 − dz² is −0.02, with z along the axis of Vzz. These counts move charge from anions to cations, so they compare only between sites with like neighbours, and to about 0.03 electron. A positive imbalance makes Vzz more positive, but uneven p orbitals, which aren't counted, often outweigh it.", "The gradient at Au1 and Au2 is less sure than the known error says. Those of linear gold(I) were 11 to 38% too small, and those of square-planar gold(III) up to 1.9 mm/s off, most of all where the measured one is near zero.", "At Mn, a coarser mesh of k-points may change the gradient by up to a quarter, or by 0.04 × 10²¹ V/m² where it is small."]}, "run_times": {"this_property": ["r²SCAN single point with electric field gradients (8 atoms, 3,150 k-points, spin-polarised): 54 s on 16 vCPUs (Intel Xeon).", "r²SCAN single point with electric field gradients on a coarser k-mesh as a check (8 atoms, 1,440 k-points, spin-polarised): 4.3 min on 4 vCPUs (Intel Xeon).", "r²SCAN single point (8 atoms, 810 k-points, spin-polarised): 1.9 min on 4 vCPUs (Intel Xeon).", "Together these used 40 vCPU-minutes."]}}